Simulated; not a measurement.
{"film": "amorphous In–Zn oxide (In:Zn = 5:1)", "defect": "one H in an oxygen vacancy", "method": "Plane-wave PAW DFT in VASP 6.6.1, with the potentials In_d, Ga_d_GW, Zn, O and H, at 450 eV, in a periodic amorphous cell of about 72 metal atoms, made self-consistent at the one k-point (¼, ¼, ¼). Each run begins with a rough one in PBEsol, which in a charged cell gives a BRMIX warning, as it starts from neutral atoms. Every run is a single point at a structure that r²SCAN relaxed in our DFT code, in a cell that a learned potential had quenched. A defect's structure is a minimum from a search about one site. It needn't be the lowest there, nor its charge the stable one. The cell has one defect for about 100 O, and a uniform background cancels any charge. Its O are matched to the perfect film's by the least movement, which also names any vacant site, and a distance from the defect is from the nearest of that site and its H. r²SCAN and LAK are meta-GGAs, and HSE06 is a screened hybrid. A shift is a core electron's binding energy, as XPS sees it, less its element's mean in the perfect cell. An initial-state shift has no hole, and is that of the depth of r²SCAN's 1s level, for the metals too. A shift with the hole comes from the cost in total energy of taking an electron from one atom's O 1s, In 3d, Ga 2p or Zn 2p shell and out of the cell, while the valence electrons relax, without spin, and the atoms and the other core electrons are held. That cost less the 1s level's depth is set against its mean over eight O, or two atoms of that metal, drawn at random from the perfect cell, and the difference is added to the initial-state shift. A defect's cell is aligned with the perfect one on the levels of the half of the atoms that lie furthest from the defect. The atoms described are any hydroxyl's O, the nearest metal to any H on metal and, where electrons are trapped, the nearby metal or pair of metals whose spheres gain most s electrons in r²SCAN. Beside an H, those must also match the metals that hold the electrons in our DFT code. If that leaves no O or no metal, the most changed one is added, which is that within 4 Å whose 1s level the defect moves most, up or down. In, Ga and Zn count as bonded to O within 2.65, 2.35 and 2.5 Å, and to H within 2.45, 2.2 and 2.25, and H to O within 1.3.", "film's_making": "The film is modelled by 7 cubic, periodic and stoichiometric cells of 174 atoms, with no surface and no hydrogen of their own. A learned potential cooled each from a melt, at 30 K/ps from 1,900 to 700 K, at no pressure. Most compositions were cooled more slowly, but those like this one then tend to crystallise. 1 more of this film's cells was dropped for beginning to crystallise. r²SCAN relaxed the cells to zero pressure, though a cube keeps a shear stress of about 1 GPa, and aged them: it put a vacancy (neutral, and +2) or a proton at each O, or a hydride beside each metal atom, relaxed, undid that and relaxed again, and kept any form that was over 0.04 eV lower with no O–O or metal–metal bond. A wider search can still find lower ones. A sputtered or ALD film isn't made so, and its structure may differ.", "known_errors": "An initial-state shift can have the wrong sign beside a defect: in our first 450 or so defects, r²SCAN's hole added 0.4 to 1.0 eV at a hydroxyl, and took 0.3 to 1.0 eV from a metal with trapped electrons, 0.2 ± 0.1 from a hydride's metal and 0.1 ± 0.2 from an O beside a vacancy. Beside a charged defect that was alone, with no free carriers, the shifts would be roughly 0.2 eV higher for each positive charge and lower for each negative one, which can be 100% of them, and that isn't added. The few drawn atoms leave the zero of the shifts with a hole unsure by about 0.04 eV, or 8% of a shift of 0.5 eV. In five defects' cells, a cutoff of 600 eV or four k-points moved r²SCAN's shifts by at most 0.01 eV, or 2% of their mean size. Between gases, such shifts were within about 5% of those of PySCF with all electrons, though each metal had only two or three gases. No larger cell was tried, and no second code has repeated a film.", "lab_check": "Against hydroxyls' measured O 1s shifts in eight crystalline hydroxides and oxyhydroxides, r²SCAN's were 14% (0.16 eV) off on average, mostly too small, which passes our bar of 25%. LAK's and HSE06's were 12% off. In amorphous InGaZnO₄, ZnGa₂O₄ and ZnAl₂O₄, seven separations of O 1s from a metal's line, less the same in that metal's own oxide, were 92% (0.23 eV) off in r²SCAN, which misses that bar, though the sources themselves scatter by 0.1 to 0.3 eV. The shifts of metal–metal bonds in GaSe and InSe had the right sign and were 33% too small, but are too few for a test. No shift at a vacancy or a hydride was checked.", "series": "XPS shifts: single H atoms in oxygen vacancies in amorphous In–Zn oxide (In:Zn = 5:1)", "cell": {"name": "cell 7, site 123", "atoms_with_no_defect": "In60 Zn12 O102", "side_Å": 13.26, "film's_density_g/cm³": 6.63}, "charge": "+1", "hydrogen_is": "H on metal", "metals_about_the_vacant_site_in_the_perfect_film": "In4", "atoms_within_4_Å_of_the_defect_or_described_below,_by_their_numbers_in_this_cell,_xyz_in_Å": "the vacant site: -0.47 -0.15 -0.30; H 173: 0.00 0.00 0.00; In 47: 1.19 -0.97 -0.92; In 27: -0.87 1.17 1.70; In 10: -1.96 -2.00 0.22; O 169: -2.72 -0.54 -1.20; O 78: 1.01 1.84 1.43; O 114: -0.16 -2.66 -0.77; O 115: 0.47 0.08 -2.79; O 79: -1.83 -0.66 1.96; O 124: -2.04 2.03 0.10; In 24: -1.63 0.11 -2.98; O 149: 2.95 -1.00 0.29; O 155: 0.51 -2.37 2.01; Zn 60: 1.66 1.64 -2.49; In 33: -3.75 0.72 0.18; Zn 68: 2.35 -1.78 2.00; O 100: 1.03 3.19 -1.49; Zn 64: 2.55 1.26 2.37; O 110: -1.91 2.11 -3.05; In 6: -1.00 3.45 -1.72; O 80: 2.57 -1.81 -2.33; O 77: 3.36 1.13 -1.71", "atoms": [{"line": "O 1s of atom 115", "is": "the most changed O within 4 Å", "neighbours_(and_how_many_O_each_metal_has)": "Zn at 1.98 Å (4 O), In at 2.11 Å (5 O), In at 2.22 Å (6 O), In at 2.26 Å (4 O)", "from_the_defect_Å": 2.67, "in_the_perfect_film": "Zn at 1.98 Å (4 O), In at 2.13 Å (5 O), In at 2.16 Å (6 O), In at 2.25 Å (6 O)", "moved_from_there_Å": 0.09, "initial-state_shift_in_r²SCAN_eV": 0.7, "of_which_the_change_from_the_perfect_film_eV": 0.45, "shift_with_the_hole_eV": {"r²SCAN": 0.67, "LAK": 0.7, "HSE06": 0.67}}, {"line": "In 3d of atom 47", "is": "the nearest metal to an H on metal", "neighbours": "O at 2.14, 2.15, 2.16 and 2.26 Å; H at 1.79 Å; nearest metal Zn at 3.04 Å", "from_the_defect_Å": 1.79, "in_the_perfect_film": "O at 2.10, 2.11, 2.18, 2.25, 2.25 and 2.44 Å; nearest metal Zn at 2.99 Å", "moved_from_there_Å": 0.16, "initial-state_shift_in_r²SCAN_eV": 0.38, "of_which_the_change_from_the_perfect_film_eV": 0.4, "shift_with_the_hole_eV": {"r²SCAN": 0.18, "LAK": 0.19, "HSE06": 0.16}}], "other_atoms_within_4_Å": {"columns": "the atom (and its neighbours), its distance from the defect in Å, its initial-state shift in r²SCAN, and the change in that from the perfect film, in eV", "rows": ["In 27 (4 O and 1 H, was 5 O) 2.24 0.32 0.43", "In 10 (6 O) 2.44 0.17 0.10", "O 169 (In4) 2.46 0.08 0.18", "O 78 (In2Zn) 2.54 0.04 0.04", "O 114 (In4) 2.58 0.31 0.37", "O 79 (In3Zn) 2.69 0.60 0.34", "O 124 (In4, was In3) 2.71 0.08 0.28", "In 24 (5 O) 2.93 0.47 0.45", "O 149 (In2Zn2) 3.13 0.12 0.10", "O 155 (In2Zn) 3.15 0.13 -0.05", "Zn 60 (4 O) 3.41 0.14 0.11", "In 33 (5 O) 3.43 0.11 0.15", "Zn 68 (4 O) 3.56 -0.20 -0.02", "O 100 (In3Zn) 3.67 0.25 -0.07", "Zn 64 (4 O) 3.70 -0.11 -0.10", "O 110 (In3) 3.84 0.27 0.04", "In 6 (6 O, was 5 O) 3.90 -0.06 -0.08", "O 80 (In3Zn) 3.91 0.06 0.21", "O 77 (In3Zn) 3.93 -0.13 0.07"]}, "initial-state_shifts_in_r²SCAN_of_the_cell's_101_O": {"mean_change_from_the_perfect_film_of_the_12_within_4_Å_eV": 0.16, "greatest_eV": {"here": 0.89, "at_the_same_sites_in_the_perfect_film": 0.73}, "number_over_+0.8_eV": {"here": 1, "at_the_same_sites_in_the_perfect_film": 0}}, "rough_addition_to_the_shifts_beside_the_defect_if_it_were_alone,_with_no_background_or_free_carriers,_as_a_point_charge_in_the_film's_calculated_static_permittivity_eV": 0.16, "mean_seconds_for_one_hole_on_16_vCPUs,_with_the_last_two_starting_from_r²SCAN's_orbitals": {"the start in PBEsol": 220, "r²SCAN": 332, "LAK": 446, "HSE06": 2358}, "run_times": ["r²SCAN ground state, with core levels and field gradients, in VASP, 2 runs (174 atoms): 468 to 683 s each on 16 vCPUs (AMD EPYC, Intel Xeon).", "single points with a core hole in r²SCAN, then LAK, then HSE06, in VASP, 2 runs (174 atoms): 3,307 to 3,412 s each on 16 vCPUs (AMD EPYC).", "LAK ground state, with core levels and field gradients, in VASP (174 atoms): 604 s on 16 vCPUs (Intel Xeon).", "HSE06 ground state, with core levels and field gradients, in VASP (174 atoms): 2,593 s on 16 vCPUs (Intel Xeon)."]}